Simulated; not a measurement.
{"formula": "Pb2SnCl6", "space_group": "P4_2/mnm", "property": "band gap", "method": {"name": "HSE06, without phonons or spin–orbit coupling, but for the values that name the coupling", "program": "dft", "known_error": "In our tests on ten halides of Tl or Pb, HSE06 without spin–orbit coupling missed the measured gap by 0.3 eV on average, either way."}, "notes": ["The change that spin–orbit coupling makes to the gap is from HSE06 made self-consistent with it.", "In our tests on five halides of Tl or Pb, HSE06's gap with the coupling was 0.4 to 1.0 eV narrower than the measured one."], "values": {"band_gap_eV": 3.27, "gap_type": "direct", "valence_top_at": "Γ", "conduction_bottom_at": "Γ", "least_direct_gap_eV": 3.27, "band_gap_with_spin_orbit_eV": 2.7, "least_direct_gap_with_spin_orbit_eV": 2.7}, "structure": {"cell": {"a": 6.676, "c": 13.097}, "sites": [["Pb", "4e", 0, 0, 0.3337], ["Sn", "2a", 0, 0, 0], ["Cl", "4f", 0.2981, 0.2981, 0], ["Cl", "8j", 0.3033, 0.3033, 0.3359]], "relaxed_in": "r²SCAN+rVV10", "starting_structure": "a calculated one from the Alexandria database"}, "ground_state": {"method": "r²SCAN+rVV10", "program": "dft", "energy_above_hull_meV_per_atom": 84, "band_gap_eV": 2.75, "band_gap_with_spin_orbit_eV": 2.19, "magnetic_order": "none"}, "run_times": {"this_property": ["HSE06 single point with band energies (18 atoms, 18 k-points, bands at 4 k-points): 27 s on 16 vCPUs (Intel Xeon).", "HSE06 single point (18 atoms, 8 k-points): 11 s on 16 vCPUs (Intel Xeon).", "HSE06+SOC single point (18 atoms, 8 k-points): 85 s on 16 vCPUs (Intel Xeon).", "Together these used 33 vCPU-minutes."]}}